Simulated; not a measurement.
{"formula": "Hf2CrNi", "space_group": "P4/mmm", "property": "electric field gradients and quadrupole couplings", "method": {"name": "r²SCAN", "program": "our DFT code", "known_error": "In our tests on 74 crystals, none a known magnet or with a U, 83 quadrupole couplings lay typically 10% from the measured ones, but small ones can be far off, and in four salts with nearly degenerate d orbitals Fe's Mössbauer splittings were mostly 1.6 to 3 times too large."}, "notes": ["The gradients are for atoms at rest. Vzz is the tensor's principal value of largest size. A coupling is the size of eQVzz/h, for the isotope's tabulated quadrupole moment Q (Stone, IAEA, INDC(NDS)-0833, 2021).", "Spin–orbit coupling is left out, which can move the gradients at and beside Hf. In our tests it moved some heavy elements' by next to nothing, and Bi's in Bi₂Se₃ by over half.", "The gradient at Ni is less sure than the known error says. In our repeats of gradients over 0.3 × 10²¹ V/m² that passed our other checks, our DFT code's and VASP's sizes differed by over a quarter at 17 of 48 sites of Ni and 12 of 44 of Ir, against 4% of all others.", "The gradients are those of the magnetic state, whose order, uneven filling of the orbitals or slight distortion can give a site a gradient or an asymmetry that the structure's symmetry forbids. Where it makes a site's atoms differ, the largest is given. An NQR line leaves out the hyperfine field of that order, which would split it.", "The remaining notes are on the crystal's structure and ground state.", "r²SCAN puts the magnetic metals Cr, Fe and Co too low in energy beside many of their compounds, so one that has been made can seem unstable, most of all where that element is among its competing phases.", "r²SCAN can give a metal moments that are too large, or that the real one lacks, and can choose the wrong order."], "caution": "Some of these results are doubtful; see the notes after them.", "structure": {"cell": {"a": 3.167, "c": 6.531}, "sites": [["Hf", "2g", 0, 0, 0.2549], ["Cr", "1c", 0.5, 0.5, 0], ["Ni", "1d", 0.5, 0.5, 0.5]], "relaxed_in": "r²SCAN", "starting_structure": "a calculated one from the Alexandria database"}, "values": {"sites": {"Hf": {"Vzz_1e21_V_per_m2": 0.27, "asymmetry": 0.0, "isotope": "177Hf", "quadrupole_coupling_size_MHz": 22.2, "highest_NQR_line_MHz": 4.75}, "Cr": {"Vzz_1e21_V_per_m2": 2.92, "asymmetry": 0.0, "Vzz_axis": "along c", "isotope": "53Cr", "quadrupole_coupling_size_MHz": 10.6, "highest_NQR_line_MHz": 5.29}, "Ni": {"Vzz_1e21_V_per_m2": -2.45, "asymmetry": 0.0, "isotope": "61Ni", "quadrupole_coupling_size_MHz": 9.6, "highest_NQR_line_MHz": 4.8}}}, "ground_state": {"method": "r²SCAN", "program": "our DFT code", "energy_above_hull_meV_per_atom": 120, "magnetic_order": "ferromagnetic"}, "notes_on_the_results": {"notes": ["By Löwdin's projections, Cr's d orbitals hold 5.17 electrons, and dxy + dx²−y² − (dxz + dyz)/2 − dz² is −0.09, with z along the axis of Vzz. These counts move charge from anions to cations, so they compare only between sites with like neighbours, and to about 0.03 electron. A positive imbalance makes Vzz more positive, but uneven p orbitals, which aren't counted, often outweigh it.", "At Hf and Ni, a coarser mesh of k-points may change the gradient by up to a quarter, or by 0.04 × 10²¹ V/m² where it is small."]}, "run_times": {"this_property": ["Our DFT code, r²SCAN single point with electric field gradients, 2 runs (4 atoms, spin-polarised): 76 s (5,832 k-points) and 2.8 min (15,000 k-points) on 16 vCPUs (Intel Xeon).", "Our DFT code, r²SCAN single point (4 atoms, 3,600 k-points, spin-polarised): 62 s on 4 vCPUs (AMD EPYC).", "Together these used 69 vCPU-minutes."]}}